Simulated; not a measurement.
{"formula": "NaPaF5", "space_group": "C2/c", "property": "refractive index and optical absorption", "method": {"name": "r²SCAN by independent particles, moved to HSE06's gap, without excitons, local fields, phonons or spin–orbit coupling", "program": "dft", "known_error": "We have no test on magnets, and in our tests on 54 other crystals with direct gaps over 1.2 eV, it missed the refractive index measured below the gap by 3% on average."}, "notes": ["Spin–orbit coupling, which is left out, splits a partly filled f shell, and may change the gap and this spectrum markedly.", "The onsets share the error of HSE06's gap. We have no test on such magnets, and in our tests on four magnetic dioxides of actinides HSE06 missed the measured gap by 0.3 eV on average.", "The remaining notes are on the crystal's structure and ground state.", "Few compounds of Pa have been made, so a missing competing phase is likelier than usual.", "A partly filled 5f shell has several states in r²SCAN, and a calculation can end in one that is up to 0.1 eV per atom above the lowest, with another gap and another ranking of the magnetic orders.", "r²SCAN puts the filled 5f levels of protactinium too high and the empty ones too low, so the real gap may be much wider than r²SCAN's, as it was by 1.5 to 2 eV in our tests of three dioxides.", "With spin–orbit coupling a gap in r²SCAN is usually too narrow, so it needn't be nearer the real one than the gap without.", "r²SCAN can choose the wrong magnetic order, or give one to a crystal that really has none."], "caution": "Some of these results are doubtful; see the notes after them.", "values": {"refractive_index_at_long_wavelengths": 1.43, "electronic_permittivity": 2.04, "refractive_index_at_589_nm": 1.44, "refractive_index_at_589_nm_by_polarisation": {"along b": 1.43, "along c": 1.44, "perpendicular to the bc plane": 1.45}, "birefringence_at_long_wavelengths": 0.02, "birefringence_at_589_nm": 0.021, "abbe_number": 68, "onset_of_direct_absorption_at_1_per_μm_eV": 3.64, "onset_above_band_gap_eV": 0.13, "onset_of_direct_absorption_at_10_per_μm_eV": 6.14, "direct_absorption_at_589_nm_per_μm": 0, "efficiency_of_an_ideal_solar_cell_0.5_μm_thick_by_direct_absorption_percent": 0.4}, "structure": {"cell": {"a": 9.448, "b": 7.254, "c": 7.819, "beta": 113.02}, "sites": [["Na", "4a", 0, 0, 0], ["Pa", "4e", 0, 0.4422, 0.25], ["F", "4e", 0, 0.1378, 0.25], ["F", "8f", 0.0094, 0.3298, 0.9594], ["F", "8f", 0.2449, 0.4495, 0.3635]], "relaxed_in": "r²SCAN", "starting_structure": "a calculated one from the Alexandria database"}, "ground_state": {"method": "r²SCAN", "program": "dft", "energy_above_hull_meV_per_atom": 61, "magnetic_order": "antiferromagnetic"}, "notes_on_the_results": {"notes": ["Every transition is moved up by 2.17 eV, which makes the least direct gap 3.51 eV, as in HSE06. That is also its band gap.", "The transition across r²SCAN's least direct gap, at Γ, is forbidden or nearly so: its Kane energy 2|p|²/m is under 0.01 eV. No transition at that point up to 3.0 eV higher has a mean Kane energy of 1 eV.", "Some polarisation reaches 1 per μm at 3.51 eV, and each has done so by 6.35 eV. But they don't all reach it at once until 8.95 eV.", "Up to 11 eV, the mean ε₂, smoothed by 0.1 eV, has peaks of 0.53 at 6.2 eV and 1.2 at 10.4 eV.", "The shift exceeds the gap that it corrects, so the strength of the absorption near the edge is uncertain. Where that absorption is strong, the index is uncertain too, even at long wavelengths. In a magnet one shift for all transitions is crude, and those within an ion's own shell, which colour many such crystals, are missing. With Pa, spin–orbit coupling could lower the edge by anything from almost nothing to about 1.2 eV, and no value from this spectrum is corrected for that. If p, d or f levels of Pa form a band edge, spin–orbit coupling mixes them, which can brighten a weak or forbidden transition, though not one that parity forbids, and can shrink the spread between polarisations. r²SCAN misplaces the f levels of Pa, so the transitions from or to them are unreliable.", "The remaining notes are on the crystal's structure and ground state.", "The ground state's moments on protactinium are the spins alone, without the orbital moments that spin–orbit coupling brings. The real moments on protactinium, and their order, may be quite different, or they may vanish."]}, "run_times": {"this_property": ["HSE06 single point with band energies, 2 runs (14 atoms, 45 k-points, bands at 5 k-points, spin-polarised): 4.0 to 6.0 min each on 16 vCPUs (Intel Xeon).", "PBEsol+U single point, 2 runs (14 atoms, 12 k-points, spin-polarised): 27 to 31 s each on 4 vCPUs (Intel Xeon).", "PBEsol+U search for the lowest filling of the orbitals (14 atoms, 12 k-points, spin-polarised, light settings): 67 s on 4 vCPUs (Intel Xeon).", "r²SCAN single point with independent-particle optics, 2 runs (14 atoms, 144 k-points, spin-polarised): 71 s (1 k-point for the optics, 44 empty bands) and 19 min (74 empty bands, k·p interpolation between the k-points) on 16 vCPUs (Intel Xeon).", "Together these used 8.1 vCPU-hours."]}}